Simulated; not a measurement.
{"formula": "MgRuRhGe", "space_group": "F-43m", "property": "plasma frequency and Fermi velocity", "method": {"name": "r²SCAN", "program": "The DFT code and BoltzTraP2 26.3.1", "known_error": "In our tests on 28 metals, its plasma frequencies missed the measured ones by 13% in the median and were mostly too high, most of all in the magnets Fe and FeSn, at 1.7 and 2.6 times the measured."}, "notes": ["BoltzTraP2 interpolated the bands from 120 irreducible k-points. The sums over the Fermi surface are at 300 K, without spin–orbit coupling. The plasma frequency is Drude's, unscreened. All electrons are taken to have one mean free path λ, which isn't calculated. Correlations that make electrons heavier are left out."], "structure": {"cell": {"a": 6.039}, "sites": [["Mg", "4a", 0, 0, 0], ["Ru", "4c", 0.25, 0.25, 0.25], ["Rh", "4d", 0.75, 0.75, 0.75], ["Ge", "4b", 0.5, 0.5, 0.5]], "relaxed_in": "r²SCAN", "starting_structure": "a calculated one from the Alexandria database"}, "values": {"plasma_frequency_eV": 5.99, "rms_fermi_velocity_1e5_m_per_s": 8.33, "resistivity_times_mean_free_path_1e-16_ohm_m2": 11.4}, "ground_state": {"method": "r²SCAN", "program": "dft", "energy_above_hull_meV_per_atom": 16, "magnetic_order": "none"}, "notes_on_the_results": {"notes": ["On their own k-mesh, these sums have 0.27 states per eV and atom at the Fermi level."]}, "run_times": {"this_property": ["r²SCAN single point with band energies, 3 runs (4 atoms, 9×9×9 k-mesh): from 8 s (bands at 56 k-points) to 13 s (bands at 320 k-points) on 4 vCPUs (AMD EPYC), summing to 31 s.", "BoltzTraP2, band interpolation and Boltzmann transport, 2 runs (4 atoms, 6 bands): 9 s (120 irreducible k-points) and 10 s (56 irreducible k-points) on 4 vCPUs (AMD EPYC).", "Together these used 3.3 vCPU-minutes."]}}